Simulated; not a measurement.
{"series": "Capture at the levels of Mg_Hf in monoclinic HfO₂", "what_changes": "the charge", "about": "These values are gathered from the members' own records, and the series may have further members that aren't given here. A pair of members is compared in the methods that have both. The methods disagree on it if two put it in opposite orders, each by more than any stated margin, and it's otherwise too close to tell if one is within that margin. Signs are counted likewise. A percentage is null where the mean size is within the margin. Agreement between methods doesn't show that they're right.", "quantities": [{"quantity": "the level above the valence band, in eV", "methods_and_checks": ["DFT, in supercells of 120 to 224 sites, with the screened hybrid HSE06, r²SCAN with 1/ε∞ of exact exchange (DD-r²SCAN), the middle-range hybrid HISS and plain r²SCAN. Each has its own band edges and its own curves, along the line between the two charges' minima. A small v is a vacancy. HSE06's levels passed their lab check, missing 55 measured ones, mostly in Si, Ge and GaN, by 0.13 eV on average (10% of the gap), while HISS's and r²SCAN's failed it. HSE06's differences within a host missed by 0.14 eV, nearly their own mean size, its only three in oxides were about 0.4 eV too shallow, and no gate oxide or silicon nitride was checked."], "members": [{"member": "(+2/+1)", "note": "Its own record has further notes. The search for starts, in HSE06 or r²SCAN, met a state well under its own lowest Mg_Hf(+2), at this charge or another, in which the host had rearranged further or another defect had formed. That state wasn't taken as a start. The search for starts, in HSE06 or r²SCAN, met a state well under its own lowest Mg_Hf(+1), at this charge or another, in which the host had rearranged further or another defect had formed. That state wasn't taken as a start.", "HSE06": 0.16, "DD-r²SCAN": 0.63, "HISS": 0.65}, {"member": "(+1/0)", "note": "Its own record has further notes. The search for starts, in HSE06 or r²SCAN, met a state well under its own lowest Mg_Hf(+1), at this charge or another, in which the host had rearranged further or another defect had formed. That state wasn't taken as a start.", "HSE06": 0.64, "DD-r²SCAN": 1.12, "HISS": 1.18}, {"member": "(0/-1)", "note": "-1 is never the stable charge. Its own record has further notes.", "HSE06": 1.63, "DD-r²SCAN": 1.79, "HISS": 2.1}, {"member": "(-1/-2)", "note": "-1 is never the stable charge.", "HSE06": 1.05, "DD-r²SCAN": 1.56, "HISS": 1.64, "r²SCAN": 0.38}]}, {"quantity": "the mean of the two charges' relaxation energies, in eV", "methods_and_checks": ["DFT, in supercells of 120 to 224 sites, with the screened hybrid HSE06, r²SCAN with 1/ε∞ of exact exchange (DD-r²SCAN), the middle-range hybrid HISS and plain r²SCAN. Each has its own band edges and its own curves, along the line between the two charges' minima. A small v is a vacancy. These missed their lab check: 20 in HSE06, mostly in GaN, were too large by 0.17 eV on average (53% of their mean), as an offset and not a factor, though changes within a host were good to 28%."], "members": [{"member": "(+2/+1)", "note": "Its own record has further notes. HSE06's, DD-r²SCAN's and HISS's rest on an extended curve.", "HSE06": 1.09, "DD-r²SCAN": 1.27, "HISS": 1.38}, {"member": "(+1/0)", "note": "Its own record has further notes. HSE06's, DD-r²SCAN's and HISS's rest on an extended curve.", "HSE06": 1.22, "DD-r²SCAN": 1.41, "HISS": 1.58}, {"member": "(0/-1)", "note": "-1 is never the stable charge. Its own record has further notes. HSE06's, DD-r²SCAN's, HISS's and r²SCAN's rest on an extended curve.", "HSE06": 3.39, "DD-r²SCAN": 3.63, "HISS": 4.11}, {"member": "(-1/-2)", "note": "-1 is never the stable charge. HSE06's, DD-r²SCAN's and r²SCAN's rest on an extended curve.", "HSE06": 1.24, "DD-r²SCAN": 1.4, "HISS": 1.51}]}, {"quantity": "the classical barrier to capturing an electron, in eV, where the level is in the gap and the curves give one under 2.5", "methods_and_checks": ["DFT, in supercells of 120 to 224 sites, with the screened hybrid HSE06, r²SCAN with 1/ε∞ of exact exchange (DD-r²SCAN), the middle-range hybrid HISS and plain r²SCAN. Each has its own band edges and its own curves, along the line between the two charges' minima. A small v is a vacancy. These missed their lab check: half of 16 in HSE06 were 0.12 to 2.3 eV where the measured activation energy is under 0.09, so a high one doesn't show that the real capture is slow."], "members": [{"member": "(+2/+1)", "note": "Its own record has further notes. HSE06's is over 2.5."}, {"member": "(+1/0)", "note": "Its own record has further notes."}, {"member": "(0/-1)", "note": "-1 is never the stable charge. Its own record has further notes. HSE06's and HISS's rest on an extended curve.", "HSE06": 0.0, "HISS": 0.02, "r²SCAN": 0.0}, {"member": "(-1/-2)", "note": "-1 is never the stable charge."}]}, {"quantity": "the classical barrier to capturing a hole, in eV, where the level is in the gap and the curves give one under 2.5", "methods_and_checks": ["DFT, in supercells of 120 to 224 sites, with the screened hybrid HSE06, r²SCAN with 1/ε∞ of exact exchange (DD-r²SCAN), the middle-range hybrid HISS and plain r²SCAN. Each has its own band edges and its own curves, along the line between the two charges' minima. A small v is a vacancy. These missed their lab check: half of 16 in HSE06 were 0.12 to 2.3 eV where the measured activation energy is under 0.09, so a high one doesn't show that the real capture is slow."], "members": [{"member": "(+2/+1)", "note": "Its own record has further notes. HSE06's and DD-r²SCAN's rest on an extended curve.", "DD-r²SCAN": 0.07, "HISS": 0.09}, {"member": "(+1/0)", "note": "Its own record has further notes. HSE06's, DD-r²SCAN's and HISS's rest on an extended curve.", "HSE06": 0.04, "DD-r²SCAN": 0.0, "HISS": 0.02}, {"member": "(0/-1)", "note": "-1 is never the stable charge. Its own record has further notes. r²SCAN's rests on an extended curve."}, {"member": "(-1/-2)", "note": "-1 is never the stable charge. HSE06's, DD-r²SCAN's, HISS's and r²SCAN's rest on an extended curve.", "HSE06": 0.0, "DD-r²SCAN": 0.01, "HISS": 0.0, "r²SCAN": 0.01}]}]}